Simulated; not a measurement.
{"series": "Guests making the same hops into vacancies of amorphous Ti₃₈B₂₅N₃₇, in which only the guest changes", "guest": "In", "host": "amorphous Ti₃₈B₂₅N₃₇", "what": "One In atom on a site of Ti, hopping into a vacancy of that site's element beside it. A real glass needn't diffuse by vacancies, which can close up, above all when it's warm.", "method": "Plane-wave PAW DFT in our DFT code, in neutral cells at the host's own lattice, with a Gaussian smearing of 0.1 eV and no vibrational terms. r²SCAN relaxed the atoms to about 0.025 eV/Å, and ran climbing-image elastic bands to 0.06, at the one k-point (¼, ¼, ¼) and without the program's default test that a top has only one unstable direction. Its energies are single points with a search for lower electronic states, on a shifted 2×2×2 mesh, with a smooth cutoff centred on 510 eV, and are extrapolated to no smearing. PBEsol and RPBE have the same structures, scaled to the host's volume in that functional, with no relaxation or search of their own, so a very low barrier can come out negative. They start from r²SCAN's state, or for a foreign guest from V to Ni afresh, with a moment on it.", "search": "The learned potential PET-MAD-S 1.6 tried 24 random vacancies, each with up to three of its nearest like atoms. 24 stayed open at both ends of a hop with a barrier, and each took its easiest such hop. r²SCAN ran 12 of them for the host's own atom, and these are among those that it confirmed. So they aren't a fair sample of all its sites, and probably favour that atom over a guest. A guest starts from that atom's band. The potential also relaxed three bowed paths for it, and r²SCAN ran the lowest that went another way, if that was about as low. Other neighbours' hops, and the vacancy's way back round the guest, weren't tried.", "definitions": "The substitution energy is that of exchanging a host atom for the guest, with both elements as reservoirs. It and the binding count from any lower state to which the host relaxed once its atom was put back (host_settled_by_eV). A vacancy's formation energy is against its own element too. The binding is positive where the guest makes the vacancy cheaper to form. The barrier is the path's top over its start. The activation over the host's own atom is the guest's barrier, less that atom's on the same hop and less the binding. An element's reference is its crystal, relaxed in each functional: body-centred tetragonal In; hexagonal close-packed Ti. A rate is (kT/h) exp(−barrier/kT), with that prefactor assumed, for a guest that is already at the start. It ignores the hop back, and so is no rate of diffusion. Neighbours lie within 0.45 Å of the sum of the two covalent radii. Charges and volumes are Bader's, and are null where the program warned of unstable basins at or beside the guest, and for Be, whose charges proved erratic. Moments are Hirshfeld's, and in a host that is otherwise no magnet a small one on the cell alone may be an artefact. atoms_near lists those within 3.6 Å of the guest, by their x, y and z from it in Å. band is at the one k-point, and gives each image's distance of the guest from its start in Å, and its energy in eV. Of the other bands, an unfinished one was usually stopped as too high, so its top is no saddle, and one to no well ends under 0.05 eV below its top. band's_warnings are the program's own codes. estimated_change_at_a_relaxed_volume_eV comes from the pressures and the bulk modulus, and isn't included in any value.", "lab_check": "This sort of host hasn't been checked. In metallic glasses, changes between guests in the main method's mean activation over the host's own atom missed those in measured activation energies of diffusion by 105% of their size.", "known_errors": "Sites differ, and one guest's barriers in one host scatter by a median 60% of their mean. A missed path leaves a barrier too high. Twice as many bowed paths from another seed moved 48 barriers by a mean of 0.000 eV (0.0% of their mean size). Going from the one k-point to the mesh moved 1309 barriers of voids and vacancies by a mean of 0.05 eV (5% of their mean size), and a 3×3×3 mesh then moved 16 voids' barriers by a mean of 0.02 eV (1% of their mean size). VASP's r²SCAN, on the same structures, differed from 23 barriers by a mean of 0.005 eV (0.5% of their mean size). The test of a top's order left 13 voids' barriers unchanged, 12 of them in metallic glasses. Three more, in trial cells of nitrides, gave no comparison, as the repeat found a lower start. No larger cell was tried.", "the_host": {"cells": "3 periodic cells with no surface, chosen from four or five for a low energy and no strong Bragg peak, though so small a cell can be partly ordered or demixed. Learned potentials quenched them from the melt (NEP89, under 1 GPa, at about 7 and 8 K/ps; PET-MAD-S 1.6 at about 300 K/ps), with springs to keep hot anions from pairing. The learned PET-MAD-S 1.6 annealed each briefly and kept whichever of 400 or more local disturbances, swaps of unlike atoms among them, lowered it, and r²SCAN relaxed it to about zero stress. Such a glass can still settle further, and a deposited film can be more porous, less pure or crystalline.", "atoms_in_a_cell": {"B": 30, "N": 45, "Ti": 45}, "in_r²SCAN_without_spin": {"density_g_cm3": 4.27, "one_cell's_rough_bulk_modulus_GPa": 180, "states_at_the_Fermi_level_per_eV_and_atom": 0.31, "mean_Bader_charges_e": {"B": 0.27, "N": -1.88, "Ti": 1.7}}}, "over_the_hops": {"on_Ti_sites": {"substitution_energy_eV": {"count": 4, "mean": {"r²SCAN": 4.38, "PBEsol": 4.4, "RPBE": 4.33}, "r²SCAN's_range": [3.57, 5.14], "r²SCAN's_standard_error": 0.35, "methods'_agreement_beyond_0.05_eV": {"on_each_member's_sign": {"agree": 4, "disagree": 0}, "on_each_pair's_order": {"agree": 6, "disagree": 0}}}, "binding_to_the_vacancy_eV": {"count": 1, "mean": {"r²SCAN": -0.03, "PBEsol": -0.08, "RPBE": -0.04}, "methods'_agreement_beyond_0.05_eV": {"on_each_member's_sign": {"agree": 0, "disagree": 0, "too_close_to_tell": 1}}}, "barrier_eV": {"count": 2, "mean": {"r²SCAN": 0.92, "PBEsol": 1.05, "RPBE": 0.97}, "r²SCAN's_range": [0.19, 1.65], "r²SCAN's_standard_error": 0.73, "methods'_agreement_beyond_0.05_eV": {"on_each_member's_sign": {"agree": 2, "disagree": 0}, "on_each_pair's_order": {"agree": 1, "disagree": 0}}}, "activation_over_the_host's_own_atom_eV": {"count": 1, "mean": {"r²SCAN": -1.36, "PBEsol": -1.5, "RPBE": -1.3}, "methods'_agreement_beyond_0.05_eV": {"on_each_member's_sign": {"agree": 1, "disagree": 0}}}}}, "hops": [{"hop": 1, "cell": 1, "between_sites_of": "Ti", "no_binding": "The guest's places with and without the vacancy are 1.1 Å apart, so the difference between two sites might count as binding.", "doubts": ["Some of these results are doubtful; see the notes after them."], "barrier_eV": {"r²SCAN": 1.65, "PBEsol": 1.88, "RPBE": 1.76}, "end_over_start_eV": {"r²SCAN": 1.65, "PBEsol": 1.88, "RPBE": 1.76}, "substitution_energy_eV": {"r²SCAN": 3.57, "PBEsol": 3.55, "RPBE": 3.59}, "barrier_of_the_host's_own_atom_eV": {"r²SCAN": 1.59, "PBEsol": 1.57, "RPBE": 1.51}, "vacancy's_formation_energy_with_no_guest_eV": {"PBEsol": 3.95, "RPBE": 3.15}, "log10_of_the_hop's_rate_per_s": {"100 °C": {"r²SCAN": -9.4, "PBEsol": -12.5, "RPBE": -10.9, "spread": 3.1}, "400 °C": {"r²SCAN": 0.8, "PBEsol": -0.9, "RPBE": -0.1, "spread": 1.7}}, "in_r²SCAN": {"with_no_vacancy": {"distance_from_the_site_Å": 0.6, "neighbours": {"B": {"count": 1, "shortest_Å": 2.55, "mean_Å": 2.55}, "N": {"count": 2, "shortest_Å": 2.19, "mean_Å": 2.25}, "Ti": {"count": 7, "shortest_Å": 2.77, "mean_Å": 3.03}}, "charge_e": 0.51, "volume_Å³": 20.0, "moment_μB": 0.0}, "at_the_start": {"neighbours": {"B": {"count": 2, "shortest_Å": 2.32, "mean_Å": 2.43}, "N": {"count": 3, "shortest_Å": 2.14, "mean_Å": 2.34}, "Ti": {"count": 7, "shortest_Å": 2.9, "mean_Å": 3.12}}, "charge_e": 1.08, "volume_Å³": 16.4, "moment_μB": 0.0, "atoms_near": "N -1.26 1.20 1.25; B 0.00 -1.25 -1.95; N 1.76 1.39 0.91; N -1.08 1.65 -1.48; B 2.24 0.05 1.20; N -2.16 -1.71 0.62; Ti 1.85 -2.19 -0.45; Ti -1.07 -2.69 -0.58; Ti 0.33 2.82 0.91; Ti -2.01 0.03 -2.22; N 0.19 -3.01 1.08; Ti -2.97 0.02 1.36; Ti -2.33 2.31 -0.20; N 2.86 -0.88 -1.56; Ti 1.51 -1.83 2.49; B -0.07 -0.31 -3.44; B 0.64 -2.72 -2.19"}, "at_the_top": {"neighbours": {"B": {"count": 2, "shortest_Å": 2.31, "mean_Å": 2.47}, "N": {"count": 5, "shortest_Å": 2.21, "mean_Å": 2.37}, "Ti": {"count": 8, "shortest_Å": 2.91, "mean_Å": 3.17}}, "charge_e": 1.46, "volume_Å³": 13.9, "moment_μB": 0.0, "cell's_moment_μB": 0.4, "atoms_near": "N -1.96 0.99 -0.24; N 0.80 0.45 2.05; B -0.94 -2.00 -0.66; N -0.15 0.09 -2.36; N 1.88 -1.53 -0.58; N 1.93 1.35 -0.86; B -1.07 -1.03 -2.18; Ti -0.76 1.82 2.14; B 1.24 -0.89 2.49; Ti 1.13 -2.77 0.58; Ti 2.13 1.99 1.05; Ti 1.00 -1.86 -2.29; Ti -2.93 -0.73 -0.90; Ti -1.88 1.53 -2.26; Ti 3.16 -0.20 -0.98; Ti 1.45 1.02 -2.88; N 0.48 3.18 1.08; N -2.31 0.41 2.48"}, "moving_most_across_the_top": "N, 5.6 Å from the guest", "at_the_end": {"neighbours": {"B": {"count": 2, "shortest_Å": 2.31, "mean_Å": 2.47}, "N": {"count": 5, "shortest_Å": 2.21, "mean_Å": 2.37}, "Ti": {"count": 8, "shortest_Å": 2.91, "mean_Å": 3.17}}, "charge_e": 1.46, "volume_Å³": 13.9, "moment_μB": 0.0, "cell's_moment_μB": 0.4}, "jump_Å": 1.77, "neighbours_left_behind": 6, "other_atoms_that_moved_over_1_Å": ["N 1.3"], "band": [[0.0, 0.0], [0.6, 0.33], [1.3, 0.63], [1.7, 0.62], [1.7, 0.76], [1.8, 1.13], [1.8, 1.64], [1.8, 1.68]], "band's_warnings": ["barrier_unreliable"], "moved_with_spin": false, "rise_in_the_cell's_pressure_from_start_to_top_GPa": 0.58, "estimated_change_at_a_relaxed_volume_eV": {"barrier": -0.02}}, "notes_on_the_results": {"doubts": ["The motion across the top is chiefly that of other atoms, so the barrier of the hopping atom's own step may differ.", "The end lies under 0.05 eV below the top, on the band or in the single points, so the guest may fall straight back.", "At the start, a host atom lies over 1 Å from its place in the hop of the host's own atom."]}}, {"hop": 2, "cell": 2, "between_sites_of": "Ti", "barrier_eV": {"r²SCAN": 0.19, "PBEsol": 0.22, "RPBE": 0.17}, "end_over_start_eV": {"r²SCAN": -0.89, "PBEsol": -0.7, "RPBE": -0.73}, "substitution_energy_eV": {"r²SCAN": 4.07, "PBEsol": 4.06, "RPBE": 4.0}, "binding_to_the_vacancy_eV": {"r²SCAN": -0.03, "PBEsol": -0.08, "RPBE": -0.04}, "activation_over_the_host's_own_atom_eV": {"r²SCAN": -1.36, "PBEsol": -1.5, "RPBE": -1.3}, "barrier_of_the_host's_own_atom_eV": {"r²SCAN": 1.58, "PBEsol": 1.79, "RPBE": 1.52}, "vacancy's_formation_energy_with_no_guest_eV": {"r²SCAN": 2.52, "PBEsol": 2.88, "RPBE": 2.03}, "log10_of_the_hop's_rate_per_s": {"100 °C": {"r²SCAN": 10.3, "PBEsol": 10.0, "RPBE": 10.5, "spread": 0.5}, "400 °C": {"r²SCAN": 11.7, "PBEsol": 11.5, "RPBE": 11.8, "spread": 0.3}}, "in_r²SCAN": {"with_no_vacancy": {"distance_from_the_site_Å": 0.4, "neighbours": {"B": {"count": 3, "shortest_Å": 2.39, "mean_Å": 2.52}, "N": {"count": 3, "shortest_Å": 2.1, "mean_Å": 2.2}, "Ti": {"count": 5, "shortest_Å": 2.95, "mean_Å": 3.18}}, "charge_e": 1.39, "volume_Å³": 15.0, "moment_μB": 0.0}, "at_the_start": {"neighbours": {"B": {"count": 2, "shortest_Å": 2.45, "mean_Å": 2.47}, "N": {"count": 4, "shortest_Å": 2.14, "mean_Å": 2.23}, "Ti": {"count": 4, "shortest_Å": 3.1, "mean_Å": 3.25}}, "charge_e": 1.65, "volume_Å³": 14.2, "moment_μB": 0.0, "atoms_near": "N -1.04 0.34 1.84; N -0.23 -1.99 -0.85; N -0.52 0.99 -1.88; N 2.22 -0.03 0.93; B 2.20 1.08 0.00; B 0.74 0.37 -2.35; B -0.19 1.50 2.26; B 1.27 2.54 0.25; B 2.23 0.69 -1.65; N 0.21 2.56 1.30; Ti -1.97 -1.34 1.98; Ti -1.31 -1.48 -2.52; Ti 1.73 -0.60 2.69; Ti 1.72 -1.92 -2.28; N 0.69 -0.61 -3.41"}, "at_the_top": {"neighbours": {"B": {"count": 1, "shortest_Å": 2.69, "mean_Å": 2.69}, "N": {"count": 3, "shortest_Å": 2.05, "mean_Å": 2.13}, "Ti": {"count": 2, "shortest_Å": 2.97, "mean_Å": 3.01}}, "charge_e": 1.59, "volume_Å³": 15.6, "moment_μB": 0.0, "atoms_near": "N 0.18 0.89 -1.84; N -0.37 0.19 2.02; N 0.55 -2.06 -0.84; B 1.44 0.23 -2.26; B 0.53 1.33 2.36; N 0.90 2.36 1.36; Ti -1.19 -1.56 2.23; B 2.85 0.86 0.09; N -2.42 -1.76 0.57; Ti -0.58 -1.65 -2.50; B 1.98 2.35 0.33; N 3.03 -0.18 1.04; N -2.19 -0.46 -2.45; B 2.92 0.50 -1.56; N -3.06 1.28 -0.61; B -3.04 0.57 -1.84"}, "moving_most_across_the_top": "the guest", "at_the_end": {"neighbours": {"B": {"count": 1, "shortest_Å": 2.61, "mean_Å": 2.61}, "N": {"count": 4, "shortest_Å": 2.1, "mean_Å": 2.19}, "Ti": {"count": 5, "shortest_Å": 3.25, "mean_Å": 3.37}}, "charge_e": 1.66, "volume_Å³": 14.5, "moment_μB": 0.0}, "jump_Å": 2.16, "neighbours_left_behind": 7, "other_atoms_that_moved_over_1_Å": [], "band": [[0.0, 0.0], [0.3, 0.08], [0.7, 0.18], [1.3, 0.0], [1.7, -0.43], [1.9, -0.74], [2.2, -0.85]], "other_bands'_tops_eV": ["0.18"], "moved_with_spin": false, "rise_in_the_cell's_pressure_from_start_to_top_GPa": 0.06, "estimated_change_at_a_relaxed_volume_eV": {"barrier": 0.0}}}, {"hop": 3, "cell": 2, "between_sites_of": "Ti", "no_barrier": "The guest hardly rests at its start, as its path rises by under 0.05 eV, on the band or in the single points.", "no_binding": "The pair falls from its start with hardly any barrier, so that is no resting place.", "substitution_energy_eV": {"r²SCAN": 4.73, "PBEsol": 4.75, "RPBE": 4.63}, "barrier_of_the_host's_own_atom_eV": {"r²SCAN": 0.56, "PBEsol": 0.5, "RPBE": 0.58}, "vacancy's_formation_energy_with_no_guest_eV": {"r²SCAN": 2.94, "PBEsol": 3.47, "RPBE": 2.65}, "in_r²SCAN": {"with_no_vacancy": {"distance_from_the_site_Å": 0.2, "neighbours": {"B": {"count": 2, "shortest_Å": 2.28, "mean_Å": 2.44}, "N": {"count": 4, "shortest_Å": 2.17, "mean_Å": 2.23}, "Ti": {"count": 7, "shortest_Å": 2.85, "mean_Å": 3.04}}, "charge_e": 1.35, "volume_Å³": 12.8, "moment_μB": 0.0}, "at_the_start": {"neighbours": {"B": {"count": 3, "shortest_Å": 2.48, "mean_Å": 2.57}, "N": {"count": 5, "shortest_Å": 2.09, "mean_Å": 2.31}, "Ti": {"count": 5, "shortest_Å": 2.86, "mean_Å": 3.11}}, "charge_e": 1.51, "volume_Å³": 13.3, "moment_μB": 0.0, "atoms_near": "N -1.58 -1.19 0.68; N 1.20 0.34 1.77; N 0.36 -0.05 -2.22; B -0.14 2.45 0.37; N 2.27 -1.07 -0.21; N 0.80 2.26 -0.79; B 2.36 -0.29 1.01; B -2.28 -0.09 1.34; Ti 1.41 -1.60 -1.89; Ti -2.77 -0.44 -0.85; N 0.22 -2.86 -1.14; N -2.34 1.54 -1.32; N -1.89 0.68 2.50; Ti -2.39 2.06 0.61; Ti 2.26 2.10 0.92; Ti 1.65 1.55 -2.48"}}}, {"hop": 4, "cell": 3, "between_sites_of": "Ti", "no_barrier": "The guest hardly rests at its start, as its path rises by under 0.05 eV, on the band or in the single points.", "no_binding": "The pair falls from its start with hardly any barrier, so that is no resting place.", "substitution_energy_eV": {"r²SCAN": 5.14, "PBEsol": 5.24, "RPBE": 5.08}, "barrier_of_the_host's_own_atom_eV": {"r²SCAN": 1.06, "PBEsol": 1.11, "RPBE": 1.04}, "vacancy's_formation_energy_with_no_guest_eV": {"PBEsol": 3.96, "RPBE": 3.14}, "in_r²SCAN": {"with_no_vacancy": {"distance_from_the_site_Å": 0.4, "neighbours": {"B": {"count": 2, "shortest_Å": 2.28, "mean_Å": 2.36}, "N": {"count": 4, "shortest_Å": 2.15, "mean_Å": 2.23}, "Ti": {"count": 6, "shortest_Å": 2.91, "mean_Å": 2.98}}, "charge_e": 1.15, "volume_Å³": 13.8, "moment_μB": 0.0}, "at_the_start": {"neighbours": {"B": {"count": 1, "shortest_Å": 2.29, "mean_Å": 2.29}, "N": {"count": 4, "shortest_Å": 2.06, "mean_Å": 2.21}, "Ti": {"count": 4, "shortest_Å": 2.91, "mean_Å": 3.08}}, "charge_e": 1.42, "volume_Å³": 14.8, "moment_μB": 0.0, "atoms_near": "N -1.03 0.51 -1.71; N -1.12 0.73 1.67; N 1.94 -1.10 -0.27; B -0.94 -0.71 1.96; N 1.74 1.61 -0.19; B 0.77 2.66 -0.45; Ti 1.54 -1.09 -2.22; Ti 1.05 -2.57 1.04; B -1.14 -0.47 -2.77; Ti -1.34 2.56 1.31; Ti 3.27 0.32 0.16; N -0.52 -3.28 -0.04; B 1.86 -0.03 2.91; N 0.62 2.88 -1.87; N 0.34 3.48 0.71; B 0.53 -3.35 -1.08"}}}], "run_times": ["r²SCAN relaxations and elastic bands in our DFT code, for a hop into a vacancy, 4 runs (119 atoms): 24 to 37 s each on one H200.", "searches for lower electronic states, and single points in r²SCAN, PBEsol and RPBE, in our DFT code, 6 runs (119 to 120 atoms): 26 to 88 s each on one H200.", "a search for paths on the learned potential PET-MAD-S 1.6, 4 runs (119 atoms): 622 to 680 s each on 4 vCPUs (AMD EPYC).", "r²SCAN relaxations and elastic bands in our DFT code, for a hop into a vacancy, 4 runs (119 atoms): 33 to 48 s each on one H100.", "searches for lower electronic states, and single points in r²SCAN, PBEsol and RPBE, in our DFT code, 9 runs (119 to 120 atoms): 28 to 104 s each on one H100.", "r²SCAN relaxations in our DFT code, of a guest on the host's site, 4 runs (120 atoms): 112 to 133 s each on 8 vCPUs (AMD EPYC, AMD EPYC 9755).", "r²SCAN relaxation of an element's crystal in our DFT code, 2 runs (1 to 2 atoms): 12 to 19 s each on 8 vCPUs (AMD EPYC).", "PBEsol relaxation of an element's crystal in our DFT code, 2 runs (1 to 2 atoms): 8 to 16 s each on 8 vCPUs (AMD EPYC).", "RPBE relaxation of an element's crystal in our DFT code, 2 runs (1 to 2 atoms): 8 to 20 s each on 8 vCPUs (AMD EPYC)."]}